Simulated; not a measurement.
{"formula": "ZrSi", "space_group": "Pnma", "property": "relaxed structure and ground state", "method": {"name": "r²SCAN+D4", "program": "dft", "in_general": "The crystal is relaxed with density functional theory in a plane-wave PAW code, using r²SCAN+D4, with spin. That is r²SCAN, a meta-GGA functional, with the D4 correction for dispersion forces. DFT starts from a learned potential's guess (PET-MAD or PET-OMat) where that lies near the starting structure, and from the starting structure too where the guess goes far. A few collinear magnetic orders are tried wherever a moment survives, and the relaxation keeps the starting symmetry unless such an order lowers it. All this is at 0 K, for perfectly ordered crystals, without zero-point energy, spin–orbit coupling or a Hubbard U. D4 adds an attraction between pairs of atoms, whose strength goes by their elements, their numbers of neighbours and their estimated charges, and a term for triples. For many elements the pairs' strength can change abruptly with the number of neighbours, which put steps of up to 40 meV per atom in the energies of their measured crystals as we scaled the cells. Such steps turned up with Be, Na, Mg, K, Ca, Cr, Mn, Fe, Co, Ni, Rb, Sr, Tc, Ru, Pd, In, Sn, Cs, Ba, Eu, Re, Os, Tl and Pb, though seldom with some of them. Smaller ones, of up to about 7 meV per atom, also turned up with some of the other elements, most often Mo and W."}, "structure": {"cell": {"a": 6.989, "b": 3.786, "c": 5.306}, "sites": [["Zr", "4c", 0.1755, 0.25, 0.1249], ["Si", "4c", 0.0427, 0.25, 0.637]], "relaxed_in": "r²SCAN+D4", "starting_structure": "a calculated one from the Materials Project", "before_relaxation": {"space_group": "Pnma", "cell": {"a": 7.007, "b": 3.793, "c": 5.317}, "sites": [["Zr", "4c", 0.1752, 0.25, 0.1246], ["Si", "4c", 0.0427, 0.25, 0.6369]]}}, "values": {"volume_Å3_per_atom": 17.55, "density_g_per_cm3": 5.64, "formation_energy_eV_per_atom": -0.998, "band_gap_eV": 0.0, "magnetic_order": "none"}, "notes_on_the_results": {"notes": ["Relaxed ZrSi: space group Pnma, 8 atoms in the primitive cell, 17.55 Å³ per atom, 5.64 g/cm³", "Neighbours: Zr has 7 Si at 2.73 to 2.92 Å and 6 Zr (2 at 3.37 and 4 at 3.42 Å). Si has 2 Si at 2.46 Å (101° apart) and 7 Zr at 2.73 to 2.92 Å.", "Formation energy: −0.998 eV per atom, from ω-Zr (space group P6/mmm; r²SCAN+D4 puts this form 13 meV per atom lower than hcp Zr) and Si (space group Fd-3m).", "Magnetism: no moments. No lower state came from starting with parallel spins.", "Band gap (r²SCAN+D4): none, as the valence and conduction bands overlap, by at least 0.65 eV. The density of states at the Fermi level, averaged over about 0.1 eV, is 0.22 per eV per atom."]}, "run_times": {"this_calculation": ["r²SCAN+D4 single point, 5 runs (8 atoms): from 5 s (240 k-points, light settings) to 10 s (630 k-points) on 4 vCPUs, summing to 39 s.", "r²SCAN+D4 relaxation (8 atoms, 280 k-points, 6 steps): 6 s on 16 vCPUs (AMD EPYC).", "r²SCAN+D4 single point with band energies, 2 runs (8 atoms, 320 k-points): 9 s (bands at 852 k-points) and 19 s (bands at 282 k-points) on 16 vCPUs.", "r²SCAN+D4 single point with band energies, 2 runs (8 atoms, 320 k-points): 10 s (bands at 10 k-points) and 11 s (bands at 30 k-points) on 4 vCPUs (AMD EPYC).", "Together these used 13 vCPU-minutes."]}}